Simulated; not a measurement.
{"formula": "MnP4", "space_group": "Cc", "property": "band gap", "method": {"name": "HSE06, without phonons or spin–orbit coupling, but for the values that name the coupling", "program": "dft", "known_error": "In our tests on eight compounds of Cr, Fe, Co or Ni without moments, HSE06's gap was always wider than the measured one, by 0.5 to 2.3 eV, about as much as it lay above plain r²SCAN's."}, "notes": ["HSE06's band edges were sought on its k-mesh, at points where the ground state's bands lie at or near their edges, and where its own levels pointed to a narrower gap. So a place that symmetry doesn't fix is usually taken from those bands, and is only rough.", "Coordinates of k are in the reciprocal axes of the conventional cell."], "structure": {"cell": {"a": 5.096, "b": 10.503, "c": 10.86, "beta": 93.82}, "sites": [["Mn", "4a", 0, 0.1001, 0], ["Mn", "4a", 0.2185, 0.2279, 0.2218], ["P", "4a", 0.0187, 0.1156, 0.7875], ["P", "4a", 0.0303, 0.4182, 0.7624], ["P", "4a", 0.1873, 0.4498, 0.9573], ["P", "4a", 0.1952, 0.2467, 0.4405], ["P", "4a", 0.2886, 0.0555, 0.5216], ["P", "4a", 0.3034, 0.2534, 0.0211], ["P", "4a", 0.4135, 0.1199, 0.7113], ["P", "4a", 0.425, 0.4276, 0.6967]], "relaxed_in": "r²SCAN", "starting_structure": "a calculated one from the Materials Project"}, "values": {"band_gap_eV": 1.72, "gap_type": "indirect", "valence_top_at": "Γ", "conduction_bottom_at": "near k = (0.34, 1, −0.52)", "least_direct_gap_eV": 1.75, "least_direct_gap_at": "Γ", "band_gap_with_spin_orbit_eV": 1.72}, "measured": ["Measured on MnP4 (monoclinic 8-layer (8L), C2/c): band gap 0.28 eV (single crystal, thermal gap, twice the resistivity activation energy, resistivity vs temperature)."], "ground_state": {"method": "r²SCAN", "program": "dft", "energy_above_hull_meV_per_atom": 0, "band_gap_eV": 0.75, "magnetic_order": "none"}, "notes_on_the_results": {"notes": ["Spin–orbit coupling doesn't change the gap in r²SCAN on this structure, and so is taken not to change HSE06's."]}, "run_times": {"this_property": ["HSE06 single point with band energies (20 atoms, 75 k-points, bands at 4 k-points): 4.7 min on 16 vCPUs (AMD EPYC).", "r²SCAN+SOC single point with band energies (20 atoms, 75 k-points, with a search for the band edges): 9.1 min on 16 vCPUs (AMD EPYC).", "Together these used 3.7 vCPU-hours.", "Of these, the runs added for a study of the band edges with spin–orbit coupling used 2.4 vCPU-hours."]}}